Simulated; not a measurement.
{"formula": "InSiSe3", "space_group": "C2/m", "property": "band gap under pressure", "method": {"name": "r²SCAN+rVV10, from cells of slightly less and more volume with the shape and atoms relaxed, at 0 K", "program": "dft", "known_error": "In our tests of r²SCAN on nine mostly stiff crystals without moments, the gap's dE/d ln V was on average 1.0 eV from the measured one and its dE/dP 7 meV per GPa, though a soft crystal's error per GPa can be many times that."}, "caution": "The crystal's structure or ground state is in some doubt; see the notes after the results.", "structure": {"cell": {"a": 13.063, "b": 3.724, "c": 10.424, "beta": 91.78}, "sites": [["In", "4i", 0.0912, 0, 0.4362], ["Si", "4i", 0.403, 0, 0.2054], ["Se", "4i", 0.1432, 0, 0.9197], ["Se", "4i", 0.3118, 0, 0.3888], ["Se", "4i", 0.4239, 0, 0.7574]], "relaxed_in": "r²SCAN+rVV10", "starting_structure": "a calculated one from the Alexandria database"}, "values": {"gap_slope_with_pressure_meV_per_GPa": null, "gap_slope_with_log_volume_eV": null, "least_direct_gap_slope_with_log_volume_eV": null, "hydrostatic_bulk_modulus_GPa": null}, "ground_state": {"method": "r²SCAN+rVV10", "program": "dft", "energy_above_hull_meV_per_atom": 112, "band_gap_eV": 0.92, "magnetic_order": "none"}, "notes_on_the_results": {"notes": ["Under pressure the cell shears or folds, by up to 5.2%, so no slope is given.", "The remaining notes are on the crystal's structure and ground state.", "The crystal lies 112 meV per atom above another structure of this formula, one built by analogy with a form of InSiTe₃, in space group P-31m.", "At its size, the gap in r²SCAN+rVV10 is typically 20 to 40% too narrow, by our tests, and can be under half the real one."]}, "run_times": {"this_property": ["r²SCAN+rVV10 relaxation in a fixed cell, 5 runs (10 atoms, 160 k-points): from 11 s (1 step) to 24 s (6 steps) on 16 vCPUs (AMD EPYC), summing to 99 s."]}}